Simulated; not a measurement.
{"formula": "Y4SbTe3", "space_group": "Cmmm", "property": "Bader charges", "method": {"name": "r²SCAN+rVV10, with Bader's analysis of the density", "program": "our DFT code", "known_error": "In our tests on over 100 crystals, our DFT code's and VASP's mean charges of an element differed by 0.01 e in the median, and by about 0.3 e at most, in perchlorates, where our DFT code's match a calculation with all the electrons."}, "notes": ["Sites are numbered by element in the order of the structure's list, and are given only where an element's atoms differ by 0.05 e or more.", "A Bader charge is not an oxidation state: in a salt it's usually smaller, and in an alloy it also counts how the atoms share the space.", "Our own script averages the atoms' charges, and gives any maximum of the density on a bond between two like atoms of a non-metal or metalloid to those atoms.", "Electrons between the atoms, as in an electride, count as an atom's unless the density has a maximum there.", "The values leave out spin–orbit coupling."], "structure": {"cell": {"a": 8.694, "b": 12.319, "c": 4.351}, "sites": [["Y", "4g", 0.2591, 0, 0], ["Y", "4j", 0, 0.2555, 0.5], ["Sb", "2c", 0.5, 0, 0.5], ["Te", "2d", 0, 0, 0.5], ["Te", "4e", 0.25, 0.25, 0]], "relaxed_in": "r²SCAN+rVV10", "starting_structure": "a calculated one from the Alexandria database"}, "values": {"mean_charges_e": {"Y": 1.66, "Sb": -1.95, "Te": -1.56}, "charges_of_unlike_sites_e": {"Te1": -1.53, "Te2": -1.58}, "mean_basin_volumes_Å3": {"Y": 17.2, "Sb": 41.4, "Te": 41.0}}, "ground_state": {"method": "r²SCAN+rVV10", "program": "our DFT code", "energy_above_hull_meV_per_atom": 10, "magnetic_order": "none"}, "run_times": {"this_property": ["Our DFT code, r²SCAN+rVV10 single point with Bader charges (8 atoms, 384 k-points): 6 s on 16 vCPUs (AMD EPYC)."]}}